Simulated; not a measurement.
{"formula": "YBiO3", "space_group": "R3c", "property": "lattice thermal conductivity", "of": {"temperature_K": 600}, "method": {"name": "the phonons' Boltzmann equation with three-phonon, four-phonon and isotope scattering, and wave-like tunnelling between branches, on forces from r²SCAN", "program": "The DFT code, phono3py 4.13 and FourPhonon 1.3, with our own scripts for the force constants", "known_error": "In our tests near 300 K, some in PBEsol, crystals that were too anharmonic for this method or had imaginary modes came out at 0.3 to 4 times the measured value."}, "notes": ["The crystal is taken as perfectly ordered, and any mixing of its elements on one kind of site, as in a solid solution, would usually lower the conductivity, and greatly if their masses differ widely.", "Wavevectors q are in the reciprocal axes of the conventional cell.", "The vibrations are calculated without spin–orbit coupling, which can shift them with such heavy atoms.", "The remaining notes are on the crystal's structure and ground state.", "With spin–orbit coupling a gap in r²SCAN is usually too narrow, so it needn't be nearer the real one than the gap without."], "caution": "Some of these results are doubtful; see the notes after them.", "structure": {"cell": {"a": 6.055, "c": 15.025}, "sites": [["Y", "6a", 0, 0, 0], ["Bi", "6a", 0, 0, 0.2119], ["O", "18b", 0.0464, 0.2907, 0.1118]], "relaxed_in": "r²SCAN", "starting_structure": "a calculated one from the Materials Project"}, "values": {"conductivity_W_per_m_K": null}, "ground_state": {"method": "r²SCAN", "program": "dft", "energy_above_hull_meV_per_atom": 65, "magnetic_order": "none"}, "notes_on_the_results": {"notes": ["The conductivity isn't settled, since at 600 K the calculated widths of its phonons are on average 9.1% of their frequencies, and we trust this perturbation theory only up to 8%. The fitted force constants give no imaginary phonon.", "The solution itself came to 1.84 W/(m K), as a mean over directions. That and the figures below may be far off, and count as no values. In our tests, crystals that were too anharmonic mostly came out at 0.4 to 0.9 times their measured conductivities, but CuI at 4 times. The force constants were fitted to the forces in 142 randomly displaced supercells, with Born charges found by perturbation theory with r²SCAN.", "By direction, the solution came to 1.83 W/(m K) in the plane of a and b, and 1.87 along c.", "The heat capacity is 2.49 MJ/(m³ K). In displacements as large as classical thermal motion's, the cubic forces are 23% of the harmonic ones. The strongest bonds set that figure, which says little of a loosely held atom. Over all the modes, most of which carry little heat, the phonons' widths are on average 9.1% of their frequencies. Four-phonon collisions make 21% of the scattering of those that carry the heat.", "Half of the heat is carried by phonons below 41 cm⁻¹, and nine tenths below 176, in a spectrum that reaches 607. Half is carried by free paths of over 14 nm, in modes that hold 0.87% of the heat capacity. Half is carried by phonons that are faster than 2.1 km/s, and half by those that live longer than 6.2 ps. These medians follow whichever modes still carry the heat, so more scattering can raise them.", "By frequency, in steps of 50 cm⁻¹ from zero, the shares of the heat are 64, 20, 3, 7, 2 and 2%, with 3% above 300. By branch, counted from the lowest at each wavevector, the first 6 carry 23, 31, 21, 2, 3 and 4%, and the other 24 together 16%.", "These are the 8 modes with the largest shares of the heat on this mesh of 729 wavevectors, each with its number of equivalent wavevectors, its frequency, speed and lifetime, and their joint share: branch 3 at q = (1/9, 0, 0), ×6, 29 cm⁻¹, 4.1 km/s, 9.1 ps, 4.3%; branch 1 at q = (0, 1/9, 1/3), ×6, 23 cm⁻¹, 2.2 km/s, 31 ps, 4.1%; branch 2 at q = (1/9, 0, 0), ×6, 16 cm⁻¹, 2.2 km/s, 29 ps, 4.0%; branch 2 at q = (0, 1/9, 1/3), ×6, 24 cm⁻¹, 2.3 km/s, 29 ps, 3.9%; branch 3 at q = (0, 0, 1/3), ×2, 25 cm⁻¹, 3.1 km/s, 32 ps, 3.6%; branch 3 at q = (0, 1/9, 1/3), ×6, 42 cm⁻¹, 4.0 km/s, 7.7 ps, 3.2%; branch 2 at q = (1/9, 0, 1/3), ×6, 22 cm⁻¹, 2.1 km/s, 26 ps, 3.1%; branch 3 at q = (1/9, 0, 1/3), ×6, 41 cm⁻¹, 3.8 km/s, 7.3 ps, 2.7%. The modes nearest Γ also stand for the longer waves that the mesh misses, so their shares, and those of the lowest frequencies, depend on the mesh. The four-phonon rates are sampled at random, so the lifetime and share of a mode that is scattered mostly that way can be far off.", "It would be 20% higher without four-phonon scattering, the same with one isotope of each element, and 1% lower by relaxation times, which treat every collision as resisting the flow. Tunnelling between modes gives 30% of it, or 0.54 W/(m K), which is left out of the shares of the heat above. Our own correction for the longest sound waves, which phono3py's mesh samples poorly, gives 10% of the conductivity. In grains of 100 nm, whose walls scatter every phonon, it is 1.59 W/(m K), or 86% as much. Of the heat in those grains, tunnelling aside, half is carried below 45 cm⁻¹ and nine tenths below 191, and the lowest three branches carry 70%. Tunnelling isn't calculated again for the mean values without four-phonon scattering, with one isotope of each element and in grains, but is held at 0.54 W/(m K).", "By the fitted force constants, the lowest optical mode at Γ is 78 cm⁻¹, moving the atoms mostly perpendicular to c, with 86% of its kinetic energy on Bi; and the lowest mode of the waves that double the cell, at q = (1/2, 0, 1/2), is 47 cm⁻¹, with 70% of its kinetic energy on Bi, 16% on Y and 15% on O.", "At 600 K its phonons are strongly damped. Heat then also shifts their frequencies, which is left out, and can change the value by a third or more.", "A separate calculation of its harmonic spectrum, by frozen waves, found no imaginary mode at its own wavevectors.", "The remaining notes are on the crystal's structure and ground state.", "Another structure of this formula, one built by analogy in space group C2/c, lies 14 meV per atom below the crystal.", "Without spin–orbit coupling, a wide gap in r²SCAN of an oxide of Bi is typically within about 10% of the measured edge of absorption."]}, "run_times": {"this_property": ["Drawing of randomly displaced supercells: 2 s on 4 vCPUs (AMD EPYC).", "r²SCAN single point, 132 runs: from 8 s (30 atoms, 4 k-points) to 30 s (40 atoms, 2×2×2 k-mesh) on 4 vCPUs (AMD EPYC), summing to 39 min.", "r²SCAN single point, 14 runs (50 atoms): from 8 s (2×2×2 k-mesh) to 17 s (12 k-points) on 16 vCPUs (AMD EPYC), summing to 3.0 min.", "r²SCAN DFPT permittivity and Born charges with their ground state (10 atoms, 4×4×4 k-mesh, further k-points of its own for the field's response): 30 s on 4 vCPUs (AMD EPYC).", "phono3py and FourPhonon, phonon Boltzmann transport with three-phonon scattering and randomly sampled four-phonon processes, after a fit of force constants to given forces (10 atoms, 729 three-phonon q-points): 2.1 min on 16 vCPUs (Intel Xeon).", "Together these used 4.0 vCPU-hours."]}}